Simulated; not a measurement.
{"subject": "Diffusion of one Cu adatom on Mo(110) with Mn in a quarter of its top layer", "series": ["Adatoms on Mo(110) with Mn in a quarter of its top layer, in which the adatom changes", "Cu adatoms on Mo(110), with a solute in a quarter of its top layer, in which the solute changes"], "substrate": "The cell has Mn₄Mo₆₀ and one adatom, in 10.84 × 10.84 Å at 109°, and is 22.1 Å high. It was cut from the bcc crystal (a = 3.130 Å in PBEsol), with close-packed rows along x, and its lowest 32 atoms are held. The added element's arrangement is a chosen model, p(2×2), and wasn't compared with others, such as mixed, clustered or misfitted ones. In PBEsol the slab's moments of over 0.3 μB are all parallel. The clean slab was relaxed in each semilocal method, also from one random shake, which found nothing lower by over 0.02 eV. No other reconstruction was tried, whatever the real face does.", "method": {"PBEsol": "Plane-wave PAW in the DFT code, with a cutoff of 420 eV (the middle of a smooth one), 3 × 3 k-points centred on Γ, Gaussian smearing of 0.15 eV extrapolated to zero, and a dipole correction. Spin is collinear, with a free moment. Each site and saddle is converged to 0.03 eV/Å on DFT's own forces, and each saddle's DFT curvature along its path is negative or nearly zero, unless a doubt says otherwise. Forces had an SCF tolerance of 1e-6 eV an atom, which is looser than the default. Each energy had the default, and the program's search for lower electronic states. In a magnetic slab that search keeps the order of the slab's moments.", "r²SCAN+rVV10": "Converged in the same way at its own lattice constant (+0.4%), with a cutoff of 510 eV. PBEsol's points didn't give its barriers, so it had a search of its own, from those paths.", "RPBE": "Converged in the same way at its own lattice constant (+1.4%), with a cutoff of 420 eV. PBEsol's points didn't give its barriers, so it had a search of its own, from those paths.", "search": "The learned potential PET-OMat-S v1.0.0, corrected to this case's 20 PBEsol points, proposed the structures. From 13 unlike places it found 3 sites and traced 6 paths between sites, and 5 exchanges with one surface atom, of which DFT followed the lowest if it came within about 0.6 eV of the hops. Every energy here is DFT's, but which sites a saddle joins, and the stability of each point in other directions, rest on that corrected potential. An exchange that DFT didn't follow can still end far below the adatom's lowest site.", "left_out": "The energies have no zero-point or thermal part, and no spin–orbit coupling. The cell is neutral, and the surface has no defects but those named."}, "known_errors": ["No measurement on a strained, capped, alloyed or partly covered metal was compared. Against 87 measured barriers on flat faces, mostly of metals, r²SCAN+rVV10's median error is 26% (0.08 eV), more often too high than too low, which misses our mark of 20%. Between cases that share an adatom or a substrate and differ by over 0.1 eV, it has the right order in 169 of 186 pairs, with a mean error of 47% of the mean difference. The measurements have errors too, and those of different laboratories sometimes differ severalfold. On the 67 that all three have, the median errors are 25% in r²SCAN+rVV10, 26% in PBEsol and 19% in RPBE.", "Against 26 measured adsorption energies of metal atoms, nearly all on metals, r²SCAN+rVV10's median error is 26% (0.53 eV; always guessing the measured median gives 15%), and it binds too strongly in 21. That misses our mark of 10%.", "A harder search from other starts, begun on another potential, was made for 24 random cases of this sort. It changed none of 31 barriers by over 0.03 eV, and 2 more had a value in only one of the searches. Rearranged structures are only met by chance, and it met one over 0.1 eV below the usual search's lowest in 1 of those cases. In one its lowest site was 1.6 eV (20%) higher.", "In 15 random cases on flat metals, two more layers with a finer k-mesh and more vacuum changed barriers by a mean of 0.01 eV (2% of their mean size) and at most 0.03 eV, and adsorption energies by a mean of 0.04 eV (1% or less of their mean size) and at most 0.14 eV. In 1 case the larger cell gave no barrier. In one more the two cells' lowest sites were unlike structures, 2.8 eV apart.", "In 11 random cases on flat metals, a wider cell changed barriers by a mean of 0.01 eV (3% of their mean size) and at most 0.07 eV, and adsorption energies by a mean of 0.04 eV (1% of their mean size) and at most 0.11 eV. In one more the two cells' lowest sites were unlike structures, 1.1 eV apart."], "meanings": "An adsorption energy is from the clean slab and the free atom, and is negative where the atom binds. A barrier for hopping is the highest saddle on the lowest route that was found from the adatom's lowest site to a copy of it, less that site's energy. A structure counts as rearranged, and not as a site, if an atom of the slab has left its place, or if the adatom lies over 2 Å below where it would touch the slab from above (by covalent radii).", "energies_eV": {"barrier for hopping, in the easiest direction": {"PBEsol": 0.409, "r²SCAN+rVV10": 0.369, "RPBE": 0.293}, "adsorption energy": {"PBEsol": -3.813, "r²SCAN+rVV10": -3.684, "RPBE": -2.922}}, "agreement_between_methods": ["The barrier for hopping spans 0.116 eV among these 3 methods, or 32% of their mean size.", "The adsorption energy spans 0.891 eV among these 3 methods, or 26% of their mean size.", "They agree on the sign of each energy that more than one of them gives."], "rates_per_second": {"about": "At 25, 100, 250 and 400 °C, for crossing one copy of that saddle from the site that its barrier counts from, by transition-state theory with no tunnelling or recrossing. Every method takes PBEsol's prefactors, which treat the adatom alone, on a held slab, as a quantum harmonic oscillator. The prefactors haven't been checked against measurements, and an error of 0.1 eV in a barrier changes a rate 49-fold at 25 °C and 5.6-fold at 400 °C.", "hopping, in the easiest direction": {"prefactor": "2.1e12, 2.1e12, 2.1e12, 2.1e12 (from vibrations of 2.0, 3.5 and 5.2 THz at the site, and 3.2 and 5.6 THz across the saddle)", "PBEsol": "2.5e5, 6.2e6, 2.4e8, 1.8e9", "r²SCAN+rVV10": "1.2e6, 2.1e7, 5.7e8, 3.5e9", "RPBE": "2.3e7, 2.3e8, 3.1e9, 1.3e10", "fastest_over_slowest": "91, 37, 13, 7.4"}}, "routes_in_PBEsol": {"barrier for hopping, in the easiest direction": "Routes of this height span the whole plane. On the corrected potential one of them has 3 moves, of 2.4, 0.5 and 2.7 Å, and advances by (-1.8, 5.1) Å."}, "sites_and_saddles_in_PBEsol": {"lowest site": {"place": "0.2 Å from a long bridge (the lattice's own site)", "nearest_neighbours_A": "1 Mn at 2.37, 1 Mo at 2.52, 1 Mo at 2.76, 1 Mo at 2.77", "height_over_the_clean_slab's_outermost_atom_A": 1.72, "most_displaced_atom_of_the_slab": "Mn, by 0.14 Å", "adatom's_Bader_charge_e": -0.27, "adatom's_Hirshfeld_moment_muB_along_the_top_layer's": 0.05, "change_in_the_work_function_eV": -0.08, "atoms_around_the_adatom_A": "Cu 0.00 0.00 0.00; Mn 0.84 1.19 -1.87; Mo -1.07 -1.51 -1.72; Mo -1.90 1.09 -1.68; Mo 1.66 -1.43 -1.68; Mo -0.13 -0.19 -3.82; Mo -0.13 3.63 -1.71; Mo 3.47 1.09 -1.71"}, "saddle of the hop": {"energy_over_the_lowest_site_eV": 0.409, "place": "a short bridge", "nearest_neighbours_A": "1 Mo at 2.46, 1 Mo at 2.49", "height_over_the_clean_slab's_outermost_atom_A": 2.01, "most_displaced_atom_of_the_slab": "Mo, by 0.07 Å", "adatom's_Bader_charge_e": -0.22, "adatom's_Hirshfeld_moment_muB_along_the_top_layer's": -0.01, "change_in_the_work_function_eV": -0.16, "adatom's_rough_share_of_the_motion_along_the_path": 0.98, "atoms_around_the_adatom_A": "Cu 0.00 0.00 0.00; Mo -0.42 1.31 -2.03; Mo 0.57 -1.35 -2.01; Mn -2.16 -1.29 -2.02; Mo 2.32 1.23 -1.99; Mo -3.09 1.26 -1.99; Mn 3.24 -1.30 -2.07"}}, "in_the_other_searches": {"r²SCAN+rVV10": {"lowest site": {"place": "0.3 Å from a long bridge (the lattice's own site)", "nearest_neighbours_A": "2 Mo at 2.52, 1 Mo at 2.68", "size_of_the_adatom's_moment_muB": 0.08}, "saddle of the easiest hop": {"place": "a short bridge", "nearest_neighbours_A": "1 Mn at 2.39, 1 Mo at 2.46", "size_of_the_adatom's_moment_muB": 0.03}}, "RPBE": {"lowest site": {"place": "a long bridge (the lattice's own site)", "nearest_neighbours_A": "1 Mn at 2.48, 1 Mo at 2.56, 2 Mo at 2.88", "size_of_the_adatom's_moment_muB": 0.06}, "saddle of the easiest hop": {"place": "a short bridge", "nearest_neighbours_A": "1 Mn at 2.42, 1 Mo at 2.54", "size_of_the_adatom's_moment_muB": 0.03}}}, "clean_surface": {"work_function_eV": {"PBEsol": 4.61, "r²SCAN+rVV10": 4.63, "RPBE": 4.33}, "top_layer's_d_band_centre_from_the_Fermi_level_eV": {"PBEsol": {"Mn": -0.44, "Mo": -0.19}}, "largest_Hirshfeld_moment_of_an_atom_muB": {"PBEsol": 2.71, "r²SCAN+rVV10": 3.72, "RPBE": 3.26}}, "free_atom": {"moment_muB": {"PBEsol": 1.0, "r²SCAN+rVV10": 1.0, "RPBE": 1.0}}, "run_times": ["r²SCAN+rVV10 relaxation of a bulk metal in the DFT code (1 atoms): 9 s on 8 vCPUs (AMD EPYC).", "r²SCAN+rVV10 relaxation of a clean slab (64 atoms): 978 s on 16 vCPUs (AMD EPYC).", "PBEsol relaxation of a bulk metal in the DFT code (1 atoms): 7 s on 8 vCPUs (AMD EPYC).", "PBEsol relaxation of a clean slab, 2 runs (64 atoms): 43 to 471 s each on 16 vCPUs (AMD EPYC).", "search for sites and paths on the learned potential PET-OMat-S v1.0.0 (65 atoms): 298 s on 8 vCPUs (Intel Xeon).", "PBEsol single points that steer the search in the DFT code, 6 runs (65 atoms): 60 to 308 s each on 16 vCPUs (AMD EPYC, Intel Xeon, Intel Xeon 6975P-C).", "search for sites and paths on the learned potential PET-OMat-S v1.0.0, corrected to the DFT points so far, 8 runs (65 atoms): 124 to 448 s each on 8 vCPUs (AMD EPYC, Intel Xeon).", "PBEsol points that settle a minimum, and its search for lower states, in the DFT code (65 atoms): 612 s on 16 vCPUs (AMD EPYC).", "PBEsol points that settle a saddle, and its search for lower states, in the DFT code, 2 runs (65 atoms): 737 to 1,509 s each on 16 vCPUs (AMD EPYC, Intel Xeon).", "PBEsol single point of a clean slab, with the search for lower states, in the DFT code (64 atoms): 823 s on 16 vCPUs (AMD EPYC).", "PBEsol states of a free atom in the DFT code (1 atoms): 11 s on 8 vCPUs (AMD EPYC).", "PBEsol single points for the adatom's vibrations in the DFT code, 2 runs (65 atoms): 342 to 445 s each on 16 vCPUs (AMD EPYC, Intel Xeon).", "r²SCAN+rVV10 single point of a clean slab, with the search for lower states, in the DFT code (64 atoms): 1,138 s on 16 vCPUs (AMD EPYC).", "r²SCAN+rVV10 states of a free atom in the DFT code (1 atoms): 30 s on 8 vCPUs (AMD EPYC).", "r²SCAN+rVV10 points that settle a minimum, and its search for lower states, in the DFT code, 2 runs (65 atoms): 583 to 1,516 s each on 16 vCPUs (AMD EPYC, Intel Xeon).", "r²SCAN+rVV10 points that settle a saddle, and its search for lower states, in the DFT code, 2 runs (65 atoms): 1,631 to 2,096 s each on 16 vCPUs (Intel Xeon).", "r²SCAN+rVV10 single points that steer the search in the DFT code, 3 runs (65 atoms): 283 to 386 s each on 16 vCPUs (AMD EPYC, Intel Xeon).", "RPBE relaxation of a bulk metal in the DFT code (1 atoms): 7 s on 8 vCPUs (AMD EPYC).", "RPBE relaxation of a clean slab, 2 runs (64 atoms): 44 to 506 s each on 16 vCPUs (AMD EPYC).", "RPBE single point of a clean slab, with the search for lower states, in the DFT code (64 atoms): 485 s on 16 vCPUs (AMD EPYC).", "RPBE states of a free atom in the DFT code (1 atoms): 11 s on 8 vCPUs (AMD EPYC).", "RPBE points that settle a minimum, and its search for lower states, in the DFT code, 2 runs (65 atoms): 524 to 817 s each on 16 vCPUs (AMD EPYC, Intel Xeon).", "RPBE points that settle a saddle, and its search for lower states, in the DFT code, 2 runs (65 atoms): 779 to 800 s each on 16 vCPUs (AMD EPYC).", "RPBE single points that steer the search in the DFT code, 4 runs (65 atoms): 160 to 459 s each on 16 vCPUs (Intel Xeon, Intel Xeon Platinum 8488C)."]}